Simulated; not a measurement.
{"formula": "Co2Se3", "space_group": "R-3c", "property": "electric field gradients and quadrupole couplings", "method": {"name": "r²SCAN", "program": "dft", "known_error": "In our tests on 74 crystals, 83 quadrupole couplings of various elements lay typically 10% from the measured ones, and within 25% four times in five, though small ones can be far off."}, "notes": ["The gradients are for atoms at rest. Vzz is the tensor's principal value of largest size. A coupling is the size of eQVzz/h, for the isotope's tabulated quadrupole moment Q (Stone, IAEA, INDC(NDS)-0833, 2021)."], "caution": "Some of these results are doubtful; see the notes after them.", "values": {"sites": {"Co": {"Vzz_1e21_V_per_m2": 0.92, "asymmetry": 0.0, "Vzz_axis": "along c", "isotope": "59Co", "quadrupole_coupling_size_MHz": 9.38, "highest_NQR_line_MHz": 2.01}, "Se": {"Vzz_1e21_V_per_m2": -10.7, "asymmetry": 0.2}}}, "structure": {"cell": {"a": 6.004, "c": 15.882}, "sites": [["Co", "12c", 0, 0, 0.151], ["Se", "18e", 0.3041, 0, 0.25]], "relaxed_in": "r²SCAN", "starting_structure": "a calculated one, made by putting other elements into a structure from the Materials Project or the Crystallography Open Database and relaxing it with the learned potential PET-OMat"}, "ground_state": {"method": "r²SCAN", "program": "dft", "energy_above_hull_meV_per_atom": 44, "magnetic_order": "none"}, "notes_on_the_results": {"notes": ["By Löwdin's projections, Co's d orbitals hold 7.84 electrons, and dxy + dx²−y² − (dxz + dyz)/2 − dz² is +0.01, with z along the axis of Vzz. These counts move charge from anions to cations, so they compare only between sites with like neighbours, and to about 0.03 electron. A positive imbalance makes Vzz more positive, but uneven p orbitals, which aren't counted, often outweigh it.", "At Se, a coarser mesh of k-points may change the gradient by up to a quarter, or by 0.04 × 10²¹ V/m² where it is small.", "The remaining notes are on the crystal's structure and ground state.", "Another structure of this formula, one from OQMD in space group P-31c, lies 29 meV per atom below the crystal."]}, "run_times": {"this_property": ["r²SCAN single point with electric field gradients, 2 runs (10 atoms): 13 s (11×11×11 k-mesh) and 19 s (14×14×14 k-mesh) on 16 vCPUs (AMD EPYC).", "r²SCAN single point (10 atoms, 8×8×8 k-mesh): 29 s on 4 vCPUs (AMD EPYC).", "Together these used 10 vCPU-minutes."]}}